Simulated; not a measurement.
{"formula": "AgMnRhCl6", "space_group": "P-31c", "property": "effective masses", "method": {"name": "r²SCAN+U without spin–orbit coupling or phonons, as the bare bands' conductivity masses, averaged over each edge's carriers at 300 K", "program": "The DFT code and BoltzTraP2 26.3.1", "known_error": "We have no test on magnets, whose masses depend strongly on the functional and the U."}, "notes": ["A carrier's mass is the harmonic mean over directions.", "The distance to the next band is the least at one k-point, among the states within 0.1 eV of the edge.", "The moments are held in their order, which a real crystal may have lost at 300 K. Another order, even of nearly the same energy, can halve or double a heavy mass.", "These masses can depend strongly on the U, and with the same U two codes differed by a quarter in one of our tests. Real carriers in such a crystal may hop as small polarons, which are left out.", "Coordinates of k are in the reciprocal axes of the conventional cell.", "The remaining notes are on the crystal's structure and ground state.", "In our tests on five chlorides and bromides, the gap in r²SCAN with a U was up to 1.5 eV too narrow.", "r²SCAN+U can choose the wrong magnetic order, or give one to a crystal that really has none."], "caution": "Some of these results are doubtful; see the notes after them.", "structure": {"cell": {"a": 6.289, "c": 11.79}, "sites": [["Ag", "2b", 0, 0, 0], ["Mn", "2c", "1/3", "2/3", 0.25], ["Rh", "2d", "2/3", "1/3", 0.25], ["Cl", "12i", 0.0217, 0.3667, 0.6342]], "relaxed_in": "r²SCAN+U (U = 1.7 eV on Mn)", "starting_structure": "a calculated one from the Alexandria database"}, "values": {"electron_mass_mₑ": 2.7, "electron_masses_by_direction_mₑ": {"in the ab plane": 4.0, "along c": 1.6}, "electron_density_of_states_mass_mₑ": 7.4, "effective_density_of_conduction_states_at_300_K_per_cm3": 5e+20, "conduction_bottom_at": "near k = (0.43, −0.19, 0.33)", "distance_to_the_next_conduction_band_of_its_spin_eV": 0.01, "hole_mass_mₑ": 2.6, "hole_masses_by_direction_mₑ": {"in the ab plane": 3.3, "along c": 1.9}, "hole_density_of_states_mass_mₑ": 4.2, "effective_density_of_valence_states_at_300_K_per_cm3": 2.2e+20, "valence_top_at": "near k = (0, 0, 0.08)", "distance_to_the_next_valence_band_of_its_spin_eV": 0.0}, "ground_state": {"method": "r²SCAN+U", "program": "dft", "energy_above_hull_meV_per_atom": 11, "magnetic_order": "antiferromagnetic", "kind_of_order_is_decided_in_this_method": false}, "notes_on_the_results": {"notes": ["The gap of these bands, 1.67 eV, is well under HSE06's, 2.79, but HSE06 can overstate the gaps of such compounds, so either may be the nearer.", "The remaining notes are on the crystal's structure and ground state.", "The magnetic order is undecided, since the lowest states are too close to rank with confidence.", "The gap depends on the order: in r²SCAN+U and on the same k-points, another state, with a net moment of 5.0 μB per formula unit, has a gap that is 0.14 eV narrower."]}, "run_times": {"this_property": ["r²SCAN+U single point with band energies, 6 runs (18 atoms, 144 k-points, spin-polarised): from 25 s (bands at 1 k-point) to 3.6 min (bands at 320 k-points) on 16 vCPUs (Intel Xeon), summing to 12 min.", "BoltzTraP2, band interpolation and Boltzmann transport (18 atoms, 18 bands, 391 irreducible k-points): 9 s on 4 vCPUs (Intel Xeon).", "Together these used 3.3 vCPU-hours."]}}